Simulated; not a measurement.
{"formula": "InS", "space_group": "P-6m2", "property": "spin–orbit splittings at the band edges", "method": {"name": "r²SCAN with spin–orbit coupling", "program": "dft", "known_error": "In our tests on 11 semiconductors with no atom heavier than tellurium, r²SCAN's split-off energies were typically 5% under the measured ones (in Carrier and Wei, arXiv:cond-mat/0403409), while its gaps are usually too narrow, and its spin splittings have had only one test against measurement (Sakano et al., arXiv:1205.3005)."}, "notes": ["The bands, and so the gap, were made self-consistent with spin–orbit coupling, with no atom moved.", "The remaining notes are on the crystal's structure and ground state.", "The gap in r²SCAN+rVV10 is typically 20 to 30% too narrow, by our tests."], "values": {"r²SCAN_gap_without_the_coupling_eV": 1.24, "r²SCAN_gap_with_the_coupling_eV": 1.24, "valence_top_at": "Γ", "conduction_bottom_at": "Γ", "valence_spin_splitting_meV": 0, "valence_spin_splitting_coefficient_α_eV_Å": "under 0.05", "conduction_spin_splitting_meV": 0, "conduction_spin_splitting_coefficient_α_eV_Å": "under 0.05"}, "measured": ["Measured on InS (Pnnm): band gap 1.9 eV (single crystal, 300 K, optical measurements).", "Measured on InS (β, orthorhombic, Pnnm): band gap 2.07 eV (indirect)."], "structure": {"cell": {"a": 3.869, "c": 16.24}, "sites": [["In", "2g", 0, 0, 0.0859], ["In", "2h", "1/3", "2/3", 0.4141], ["S", "2g", 0, 0, 0.3421], ["S", "2i", "2/3", "1/3", 0.1579]], "relaxed_in": "r²SCAN+rVV10", "starting_structure": "a guess, made by putting other elements into another crystal's structure, and relaxing or resizing it with learned potentials"}, "ground_state": {"method": "r²SCAN+rVV10", "program": "dft", "energy_above_hull_meV_per_atom": 14, "magnetic_order": "none"}, "notes_on_the_results": {"notes": ["Without the coupling, neither edge is a threefold level that lies clear of the other bands, so no split-off energy is given.", "Spins at the valence edge: the band's two branches lie within 1 meV of each other. Near Γ they have no splitting that is linear in k, or one with a coefficient under 0.05 eV Å.", "Spins at the conduction edge: the band's two branches lie within 1 meV of each other. Near Γ they have no splitting that is linear in k, or one with a coefficient under 0.05 eV Å.", "The remaining notes are on the crystal's structure and ground state.", "The crystal lies 14 meV per atom above another structure of this formula, a measured one (COD 1540925) in space group Pnnm."]}, "run_times": {"this_property": ["r²SCAN single point, 2 runs (8 atoms): 7 s (72 k-points) and 17 s (300 k-points) on 4 vCPUs (AMD EPYC).", "r²SCAN single point with band energies, 2 runs (8 atoms, 72 k-points): 10 s (bands at 3 k-points) and 18 s (bands at 56 k-points) on 4 vCPUs (AMD EPYC).", "r²SCAN+SOC single point with band energies (8 atoms, 72 k-points, with a search for the band edges over many further k-points): 18 s on 16 vCPUs (AMD EPYC).", "Together these used 8.3 vCPU-minutes."]}}